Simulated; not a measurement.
{"formula": "NdP5", "space_group": "P2_1/m", "property": "lattice thermal conductivity", "of": {"temperature_K": 300}, "method": {"name": "the phonons' Boltzmann equation with three-phonon, four-phonon and isotope scattering, and wave-like tunnelling between branches, on forces from r²SCAN", "program": "Our DFT code, phono3py 4.13 and FourPhonon 1.3, with our own scripts for the force constants", "known_error": "In our test of r²SCAN near 300 K on 44 crystals that are bonded in three dimensions, it lay typically 13% above single crystals' measured values and 50% above polycrystals', and one in ten was off by a factor of 2."}, "notes": ["The conductivity is a mean over directions, for the perfect lattice as it is at 0 K, whether or not that survives to this temperature.", "The force constants were fitted to the forces in 118 randomly displaced supercells, without the long-range forces of Born charges, for which the crystal's gap in r²SCAN is too narrow.", "The strongest bonds set the cubic forces' share, which says little of a loosely held atom.", "The carriers' medians are weighted by the heat that each mode carries, and that of the free path needn't be the product of the other two. These medians follow whichever modes still carry the heat, so more scattering can raise them.", "The carriers' speed along a direction is only its part that way, and the figures that name no direction are of the mean.", "Branches are counted from the lowest at each wavevector.", "The phonons' mesh has 847 wavevectors, and a listed mode's share of the heat is that of all its equivalent wavevectors together. The modes nearest Γ also stand for the longer waves that the mesh misses, so their shares, and those of the lowest frequencies, depend on the mesh.", "Tunnelling between branches is in the conductivity, and is left out of the shares of the heat and of the medians.", "The grains' walls are taken to scatter every phonon. The values by axis within one grain include tunnelling.", "The 4f levels of Nd, which scatter phonons and hold heat in a real crystal, are left out.", "An element's sites are numbered in the order in which the structure lists them.", "Wavevectors q are in the reciprocal axes of the conventional cell.", "Our tests of these vibrations against measurement had no crystal with a partly filled 4f shell in the core.", "The remaining notes are on the crystal's structure and ground state.", "Nd is calculated as trivalent, with its 4f electrons held in the core, so their moment and levels are left out. Its PAW file is pslibrary's, regenerated with an added f projector that was set by agreement with VASP."], "caution": "The crystal's structure or ground state is in some doubt; see the notes after the results.", "values": {"conductivity_W_per_m_K": 6.4, "conductivity_by_axis_W_per_m_K": {"a": 4.8, "b": 8.0, "c": 7.0}, "principal_conductivities_W_per_m_K": [3.9, 7.4, 8.0], "isotopically_pure_conductivity_W_per_m_K": 6.5, "conductivity_in_100_nm_grains_W_per_m_K": 3.7, "conductivity_by_axis_within_one_100_nm_grain_W_per_m_K": {"a": 2.8, "b": 4.9, "c": 3.7}, "frequency_below_which_heat_is_carried_in_100_nm_grains_cm-1": {"50%": 72, "90%": 163}, "percent_of_heat_by_the_lowest_three_branches_in_100_nm_grains": 55, "lattice_thermal_diffusivity_mm2_per_s": 3.9, "isochoric_heat_capacity_MJ_per_m3_K": 1.64, "heat_carriers": {"median_free_path_nm": 65, "median_speed_km_per_s": 2.9, "median_lifetime_ps": 20, "percent_of_heat_capacity_that_carries_half_the_heat": 0.86}, "heat_carriers_along_the_best_direction": {"median_speed_km_per_s": 2.2, "median_lifetime_ps": 17, "percent_of_heat_capacity_that_carries_half_the_heat": 0.76}, "heat_carriers_along_the_worst_direction": {"median_speed_km_per_s": 1.7, "median_lifetime_ps": 19, "percent_of_heat_capacity_that_carries_half_the_heat": 0.57}, "frequency_below_which_heat_is_carried_cm-1": {"50%": 53, "90%": 133}, "percent_of_heat_by_frequency_cm-1": {"0 to 40": 33, "40 to 60": 24, "60 to 80": 15, "80 to 100": 11, "100 to 120": 5, "120 to 140": 3, "140 to 160": 3, "160 to 180": 2, "over 180": 5}, "percent_of_heat_by_branch": {"1": 20, "2": 25, "3": 26, "4": 7, "5": 5, "6": 2, "7 to 36": 15}, "modes_that_carry_the_most_heat": [{"branch": 3, "at": "q = (0, 1/7, 0)", "equivalent_wavevectors": 2, "frequency_cm-1": 32, "speed_km_per_s": 6.2, "lifetime_ps": 100, "percent_of_heat": 3.6}, {"branch": 3, "at": "q = (0, 0, 1/11)", "equivalent_wavevectors": 2, "frequency_cm-1": 33, "speed_km_per_s": 5.8, "lifetime_ps": 77, "percent_of_heat": 2.9}, {"branch": 2, "at": "q = (0, 1/7, 1/11)", "equivalent_wavevectors": 4, "frequency_cm-1": 28, "speed_km_per_s": 3.6, "lifetime_ps": 95, "percent_of_heat": 2.3}, {"branch": 3, "at": "q = (0, 1/7, 1/11)", "equivalent_wavevectors": 4, "frequency_cm-1": 43, "speed_km_per_s": 5.5, "lifetime_ps": 37, "percent_of_heat": 2.0}, {"branch": 3, "at": "q = (1/11, 1/7, 0)", "equivalent_wavevectors": 4, "frequency_cm-1": 43, "speed_km_per_s": 5.5, "lifetime_ps": 31, "percent_of_heat": 1.8}, {"branch": 2, "at": "q = (1/11, 1/7, −1/11)", "equivalent_wavevectors": 4, "frequency_cm-1": 33, "speed_km_per_s": 3.5, "lifetime_ps": 68, "percent_of_heat": 1.5}, {"branch": 2, "at": "q = (1/11, 1/7, 0)", "equivalent_wavevectors": 4, "frequency_cm-1": 26, "speed_km_per_s": 3.2, "lifetime_ps": 73, "percent_of_heat": 1.5}, {"branch": 3, "at": "q = (1/11, 0, 0)", "equivalent_wavevectors": 2, "frequency_cm-1": 28, "speed_km_per_s": 5.0, "lifetime_ps": 47, "percent_of_heat": 1.5}], "heat_capacity_weighted_anharmonic_linewidth_percent_of_frequency": 1.0, "cubic_forces_at_classical_thermal_displacements_percent_of_harmonic": 16, "four_phonon_percent_of_heat_carrying_phonons_scattering": 4, "tunnelling_percent_of_conductivity": 1}, "structure": {"cell": {"a": 5.06, "b": 9.58, "c": 5.471, "beta": 102.19}, "sites": [["Nd", "2e", 0.0084, 0.25, 0.3491], ["P", "2e", 0.2924, 0.25, 0.9011], ["P", "4f", 0.2946, 0.5303, 0.4014], ["P", "4f", 0.3858, 0.5901, 0.0481]], "relaxed_in": "r²SCAN", "starting_structure": "a calculated one from the Materials Project"}, "ground_state": {"method": "r²SCAN", "program": "our DFT code", "energy_above_hull_meV_per_atom": 0, "magnetic_order_without_4f_moments": "none"}, "notes_on_the_results": {"notes": ["The direction of the lowest principal value lies 19° from the normal to b and c.", "The conductivity would be 4% higher without four-phonon scattering, and unchanged in the relaxation-time approximation.", "Our own correction for the longest sound waves, which phono3py's mesh samples poorly, gives 13% of the conductivity.", "By the fitted force constants, the lowest optical mode at Γ is 79 cm⁻¹, moving the atoms mostly along a, with 95% of its kinetic energy on Nd; and the lowest mode of the waves that double the cell, at q = (0, 1/2, 0), is 48 cm⁻¹, with 53% of its kinetic energy on Nd and 47% on P (20% on P2 and 17% on P3). A mode can be low because its atoms are heavy, so these shares needn't show which atom is held most loosely.", "A separate calculation of its harmonic spectrum, by frozen waves, found no imaginary mode at its own wavevectors.", "The remaining notes are on the crystal's structure and ground state.", "In r²SCAN, a gap as narrow as this crystal's is often half the real one, or less."]}, "run_times": {"this_property": ["Drawing of randomly displaced supercells: 1 s on 4 vCPUs (Intel Xeon).", "Our DFT code, r²SCAN single point, 122 runs: from 11 s (36 atoms, 30 k-points) to 63 s (60 atoms, 48 k-points) on 16 vCPUs (AMD EPYC), summing to 44 min.", "phono3py and FourPhonon, phonon Boltzmann transport with three-phonon scattering and randomly sampled four-phonon processes, after a fit of force constants to given forces (12 atoms, 847 three-phonon q-points): 5.8 min on 16 vCPUs (AMD EPYC).", "Together these used 13 vCPU-hours."]}}